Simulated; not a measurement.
{"step": "Al(CH3)2* + WCl5* → Al(CH3)2Cl* + WCl4*", "face": "W(110)", "about": "Part of a network of reactions for the thermal atomic layer deposition of W on itself. The slab was cut from the crystal at rev-vdW-DF2's lattice (a = 3.172 Å), and is 6.7 Å thick, with its lowest 50% of atoms held. In rev-vdW-DF2's tests of this slab with Cl, CO and an adatom, a finer k-mesh than the energies' moved an energy of adsorption by up to 0.04 eV (2.1%), a wider cell (where the site was the same) by 0.010 eV (0.5%), and more held layers by 0.02 eV (0.8%), where the percentages are of those energies' mean size.", "method": "Plane-wave PAW DFT in our DFT code. rev-vdW-DF2 made the structures and vibrations, from starts that learned potentials proposed, and r²SCAN+rVV10, optB88-vdW and RPBE are single points on those structures. optB88-vdW is close kin to rev-vdW-DF2, so their agreement shows little, and RPBE has no dispersion, so it binds large fragments too weakly. A star marks what is adsorbed. Each fragment is alone in its cell on a clean face, where a film that grows is crowded and rough. Energies are electronic, with no zero-point energy unless they say so. The slab is W64, with its lowest 32 atoms held, in a cell of 1.14 nm² by 25 Å, with a dipole correction. Its k-mesh is 3×3 for structures and 3×3 for energies, which are extrapolated from a Gaussian smearing of 0.2 eV. Each energy had a search for lower electronic states. rev-vdW-DF2's also tested for a magnet, and the other methods have spin only where it found one. Wavenumbers are with the slab held still, so by the reduced mass the stretch of a bond to one of its atoms is too low, by up to about half where that atom is much the lighter. Reactants and products are each at their lowest found, and apart, from runs that aren't among those timed here. For a metal complex that any cycle doses, a whole silane, H2, O2, O3 and N2O, that is only among the forms in which it lands from the gas. Atoms count as bonded within 1.22 times the sum of their covalent radii plus 0.1 Å, and hollows of different stacking aren't told apart.", "search": "The learned potential PET-MAD began 36 scans and 80 guesses with the bonds half made, and refined the lowest, which it also tried at 24 other places. Another learned potential climbed from 32 copies of the lowest tops. DFT tried 1 of the lowest paths, and a lower one may exist. Moves between sites and conformers are taken to be faster than the step. One calculator jumped between all these structures, which is the likely cause of any warning on its trajectory's energy.", "known_errors": ["Against 15 barriers of small molecules on Ru, Rh, Ir and NiAl, derived from measurements (three are those of functionals that match molecular beams, one of them RPBE), the mean absolute error was 0.41 eV (46% of the mean size) in rev-vdW-DF2, 0.50 (55%) in r²SCAN+rVV10, 0.35 (39%) in optB88-vdW and 0.16 (18%) in RPBE. On average rev-vdW-DF2 put the 7 from the gas 0.56 eV (77%) too low, the 5 splittings on the surface 0.29 eV (31%) too low and the 3 recombinations 0.28 eV (22%) too high. In rev-vdW-DF2, 29 differences between them of over 0.2 eV (0.87 on average) were 58% off, and 86% had the right sign. So rev-vdW-DF2 missed our pass mark (0.2 eV and 25%, with differences under 50% off and 85% right in sign). RPBE met it. Trends between faces are barely tested. No measured case had a halogen, a precursor or a large ligand, or was on Mo or a silicide.", "In all 26 whole reactions that were checked against tabulated enthalpies (of metal halides, carbonyls and RuO₄), all four methods put the way from the gaseous precursor to the film too far uphill, by a mean 1.6 to 1.9 eV a molecule (47% to 57% of the mean size). Their spread doesn't show this error, and how it's shared among the steps is unknown.", "A random 162 steps were searched again on PET-MAD alone, about three times as hard and from another seed. In rev-vdW-DF2 its top was over 0.1 eV lower (about 14% of a typical barrier) in 24, and that much higher in 11. Only 10 of the lower ones were converged saddles that lead to the products, and those were at most 0.5 eV lower.", "As a test of the program alone, VASP made r²SCAN+rVV10 single points on the same structures for 1099 steps of smaller fragments without spin. Its barriers differed from our DFT code's by a mean 0.004 eV (0.6% of their mean size), and by at most 0.03."], "outcome": "On the lowest proposed path DFT couldn't converge this step's saddle, so the barrier is only an estimate, which may be too high or too low. The top is no stationary point: DFT relaxed it with its reacting coordinates held where PET-MAD's path was highest, and with springs on any other bond within the adsorbate that was about to part. ", "reaction_energy_eV": {"rev-vdW-DF2": -0.53, "r²SCAN+rVV10": -0.55, "optB88-vdW": -0.58, "RPBE": -0.43, "range": "0.15 eV, 29% of their mean size (0.05 eV without RPBE)", "signs": "agree"}, "in_rev-vdW-DF2": {"apart": {"Al(CH3)2*": "Al to 4 W; C to 1 W", "WCl5*": "W to 4 W; Cl to 1 W (×2); Cl to 2 W (×2)", "Al(CH3)2Cl*": "Al to 3 W; C to 1 W; Cl to 1 W", "WCl4*": "W to 4 W; Cl to 1 W (×3); Cl to 2 W"}, "at_the_top": {"bonds_to_the_slab_Å": {"Al1–W(s)": [2.59, 2.78], "C2–W(s)": [2.56], "W10–W(s)": [2.64, 2.69, 2.97, 3.07], "Cl11–W(s)": [2.54, 2.59], "Cl12–W(s)": [2.54, 2.75], "Cl13–W(s)": [2.44], "Cl15–W(s)": [2.46]}, "own_bonds_Å": {"Al1–C2": 2.04, "Al1–C6": 1.96, "W10–Cl11": 2.84, "W10–Cl12": 2.6, "W10–Cl13": 2.47, "W10–Cl14": 2.39, "W10–Cl15": 2.43}, "bader_charge_e": -1.16, "bader_charges_e": {"Al1": 1.88, "C2": -0.77, "C6": -0.72, "W10": 1.07, "Cl11": -0.56, "Cl12": -0.56, "Cl13": -0.54, "Cl14": -0.56, "Cl15": -0.55}, "work_function_eV": {"clean": 5.02, "with_it": 5.25}, "d_band_centre_of_the_bonded_atoms_when_clean_eV": 0.0, "largest_move_of_a_slab_atom_Å": 0.16, "wavenumbers_cm-1": "61i 27i 38 63 76 83 85 88 100 116 125 128 132 139 148 165 186 204 219 222 233 235 249 266 279 290 316 429 499 611 634 642 681 1160 1171 1307 1360 1388 1401 2824 2924 2933 2990 3004 3035"}}, "notes": ["Past the top further bonds part, to give Al(CH3)2Cl* + WCl3* + Cl*, so the path doesn't end at the equation's products, and any backward rate follows only from detailed balance."], "run_times": ["a search for a fragment's poses with the learned potential PET-MAD (73 atoms): 382 s on 16 vCPUs (AMD EPYC).", "a search for a step's saddles with the learned potential PET-MAD (79 atoms): 3,745 s on 16 vCPUs (Intel Xeon).", "rev-vdW-DF2 search for a saddle and its ends in our DFT code, with the learned potential PET-MAD choosing the steps (79 atoms): 13,210 s on 16 vCPUs (Intel Xeon).", "rev-vdW-DF2 relaxation of a slab in our DFT code (64 atoms): 78 s on 16 vCPUs (Intel Xeon).", "rev-vdW-DF2 single point on a slab in our DFT code, with a search for lower electronic states, 3 runs (64 to 79 atoms): 122 to 455 s each on 16 vCPUs (AMD EPYC, Intel Xeon).", "r²SCAN+rVV10 single point on a slab in our DFT code, with a search for lower electronic states, 2 runs (64 to 79 atoms): 151 to 366 s each on 16 vCPUs (AMD EPYC, Intel Xeon).", "optB88-vdW single point on a slab in our DFT code, with a search for lower electronic states, 2 runs (64 to 79 atoms): 45 to 61 s each on 16 vCPUs (AMD EPYC).", "RPBE single point on a slab in our DFT code, with a search for lower electronic states, 2 runs (64 to 79 atoms): 29 to 104 s each on 16 vCPUs (AMD EPYC, Intel Xeon).", "searches for saddles and their ends with a learned potential, and not DFT (79 atoms): 46 s on one shared H100.", "rev-vdW-DF2 force constants of an adsorbate by finite differences in our DFT code, 3 runs (79 atoms): 1,252 to 1,822 s each on 16 vCPUs (AMD EPYC, Intel Xeon)."]}